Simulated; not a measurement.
{"formula": "Tl2SrTa2O7", "space_group": "C2/m", "property": "refractive index and optical absorption", "method": {"name": "r²SCAN+rVV10 by independent particles, moved to HSE06's gap, without excitons, local fields, phonons or spin–orbit coupling", "program": "dft", "known_error": "In our tests on 54 crystals with direct gaps over 1.2 eV, it missed the refractive index measured below the gap by 3% on average, while Abbe numbers were about a quarter too high, and absorption near the edge was often only half the measured."}, "notes": ["If p, d or f levels of Tl form a band edge, spin–orbit coupling mixes them, which can brighten a weak or forbidden transition, though not one that parity forbids, and can shrink the spread between polarisations.", "The onsets share the error of HSE06's gap. In our tests on 25 oxides of early transition metals to which it gave 2 to 4 eV, HSE06 missed the measured gap, mostly an edge of absorption, by 0.4 eV on average, and was usually too wide.", "Coordinates of k are in the reciprocal axes of the conventional cell.", "The remaining notes are on the crystal's structure and ground state.", "The gap in r²SCAN+rVV10 is typically 20 to 30% too narrow, by our tests."], "caution": "The crystal's structure or ground state is in some doubt; see the notes after the results.", "values": {"refractive_index_at_long_wavelengths": 2.24, "electronic_permittivity": 5.03, "refractive_index_at_589_nm": 2.32, "refractive_index_at_589_nm_by_polarisation": {"at 43° from a": 2.27, "along b": 2.31, "at 32° from c": 2.38}, "birefringence_at_long_wavelengths": 0.095, "birefringence_at_589_nm": 0.11, "abbe_number": 22, "onset_of_direct_absorption_at_1_per_μm_eV": 4.12, "onset_above_band_gap_eV": 1.31, "onset_of_direct_absorption_at_10_per_μm_eV": 4.18, "direct_absorption_at_589_nm_per_μm": 0, "efficiency_of_an_ideal_solar_cell_0.5_μm_thick_by_direct_absorption_percent": 0.0}, "structure": {"cell": {"a": 5.61, "b": 5.592, "c": 11.564, "beta": 100.91}, "sites": [["Tl", "4i", 0.1891, 0, 0.3961], ["Sr", "2a", 0, 0, 0], ["Ta", "4i", 0.4232, 0, 0.8158], ["O", "2b", 0, 0.5, 0], ["O", "4i", 0.3719, 0, 0.6515], ["O", "8j", 0.1858, 0.2509, 0.8339]], "relaxed_in": "r²SCAN+rVV10", "starting_structure": "a calculated one from the Alexandria database"}, "ground_state": {"method": "r²SCAN+rVV10", "program": "dft", "energy_above_hull_meV_per_atom": 0, "magnetic_order": "none"}, "notes_on_the_results": {"notes": ["Every transition is moved up by 0.95 eV, which makes the least direct gap 3.71 eV, as in HSE06. The band gap in HSE06 is 2.81 eV, and without phonons nothing is absorbed between the two.", "The transition across r²SCAN+rVV10's least direct gap, at the zone-boundary point k = (0, 0, 0.5), is forbidden or nearly so: its Kane energy 2|p|²/m is under 0.01 eV. The first transition at that point whose mean Kane energy is 1 eV or more lies 1.18 eV higher.", "Direct absorption that is under 1 per μm, but can still matter in a thick piece, begins at the least direct gap of 3.71 eV.", "Some polarisation reaches 1 per μm at 4.11 eV, and at 4.21 eV all of them do, a spread of 0.10 eV. The first polarisation lies at 22° from a and the last nearly perpendicular to the ab plane, 78° apart.", "Up to 11 eV, the mean ε₂, smoothed by 0.1 eV, has a peak of 7.5 at 6.6 eV.", "Sunlight (AM1.5G) offers 3.0 mA/cm² above the band gap of 2.81 eV, of which a film 500 nm thick on a mirror, with no reflection at its front, absorbs 0.0 by direct transitions. With only the radiative loss of a perfect absorber with that gap, a film's efficiency would be 0.0%. With so indirect a gap a real film also absorbs with a phonon's help, as silicon does, and could be far more efficient.", "The remaining notes are on the crystal's structure and ground state.", "The crystal's strongest bonds, judged by their lengths, formed layers before its relaxation, and now form a three-dimensional network."]}, "run_times": {"this_property": ["HSE06 single point with band energies (12 atoms, 64 k-points, bands at 3 k-points): 22 s on 16 vCPUs (Intel Xeon).", "r²SCAN+rVV10 single point with independent-particle optics (12 atoms, 98 k-points, 105 bands, k·p interpolation between the k-points): 45 s on 4 vCPUs (Intel Xeon).", "r²SCAN+rVV10 single point with independent-particle optics (12 atoms, 98 k-points, 1 k-point for the optics, 35 empty bands): 20 s on 4 vCPUs (Intel Xeon).", "Together these used 10 vCPU-minutes."]}}